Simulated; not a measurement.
{"formula": "La2MgGeO6", "space_group": "R-3", "property": "point defect", "of": {"defect": "La on Mg's site"}, "method": {"name": "HSE06 supercell at one k-point, with the atoms held where r²SCAN left them after a search in PBEsol, and corrected for its size", "program": "VASP 6.6.1, with our DFT code for the band gap and the permittivities, and pydefect 0.10.1 for the correction", "known_error": "This sort of defect wasn't checked systematically, but donors' levels deeper than 0.1 eV were 0.3 eV from measured ones on average, and anion vacancies' 0.5 eV."}, "notes": ["Charges from +1 to −3 were calculated, in a supercell of 70 atoms whose images lie 9.5 Å apart. There, at one mean-value k-point, away from Γ, VASP relaxed 18 defect structures with PBEsol, and then, with r²SCAN, the best at each charge that the defect held. A relaxation stops, often at its first step in the second functional, once it is predicted to gain under 4 meV more in the first or 8 meV in the second, and that gain is counted. One that runs out of steps may have up to 50 meV left. The size correction (after Kumagai and Oba) uses a static permittivity of 22 to 33 by axis.", "VASP then ran HSE06 on six of the defect's structures and on the perfect cell, with the atoms held. Those are the states that were stable in r²SCAN or might become so, and the hybrid hasn't tested any other charge. The valence-band top is the perfect cell's highest level, moved by r²SCAN's step from its k-point to the true top, and the gap of 6.0 eV is HSE06's by our DFT code.", "This La has its usual valence at a charge of +1, so at −2 and −3 the last electrons may be trapped on the host's atoms beside it. Only the nearest neighbours are listed, so longer bonds may be left out.", "The remaining notes are on the crystal's structure and ground state.", "The gap in r²SCAN is typically 20 to 30% too narrow, by our tests."], "caution": "Some of these results are doubtful; see the notes after them.", "values": {"host_band_gap_eV": 6.0, "stable_charges": null, "transition_levels": [{"charges": "+1/0", "above_valence_band_eV": null, "below_conduction_band_eV": null}, {"charges": "0/-1", "above_valence_band_eV": null, "below_conduction_band_eV": null}, {"charges": "-1/-2", "above_valence_band_eV": null, "below_conduction_band_eV": null}, {"charges": "-2/-3", "above_valence_band_eV": null, "below_conduction_band_eV": null}]}, "structure": {"cell": {"a": 5.521, "c": 13.334}, "sites": [["La", "6c", 0, 0, 0.2506], ["Mg", "3a", 0, 0, 0], ["Ge", "3b", 0, 0, 0.5], ["O", "18f", 0.0148, 0.4494, 0.2477]], "relaxed_in": "r²SCAN", "starting_structure": "a measured one from the Crystallography Open Database"}, "ground_state": {"method": "r²SCAN", "program": "our DFT code", "energy_above_hull_meV_per_atom": 0, "magnetic_order": "none"}, "notes_on_the_results": {"notes": ["The study in r²SCAN has these doubts. At a charge of 0 the electron settles on La, whose empty 4f levels r²SCAN puts too low, so that charge's energy and levels aren't settled. The closed shell at a charge of −1 came out unstable beside a stable open one, from whose structure it wasn't started. So a lower form or spin of it may have been missed, and its energy and levels aren't settled. Whether a charge more negative than 0 is stable isn't known, since that turns on an energy that this method can't give. The hybrid ran only on its structures, so a level beside a charge of 0 and −1 isn't settled here either.", "As the Fermi level rises through the gap, the defect's charge seems to go from +1 to 0, then −1, then −2, then −3. (+1/0) isn't settled, and came out 5.33 eV above the valence-band top and 0.67 eV below the conduction-band bottom. (0/−1) isn't settled, and came out 5.66 eV above the valence-band top and 0.34 eV below the conduction-band bottom. (−1/−2) isn't settled, and came out 5.78 eV above the valence-band top and 0.22 eV below the conduction-band bottom. (−2/−3) isn't settled, and came out 5.91 eV above the valence-band top and 0.09 eV below the conduction-band bottom.", "Counting from the valence-band top, the study from r²SCAN's energies, in the same gap, has (+1/0) at 4.94 eV; (0/−2) unsettled at 5.70 eV; (−2/−3) at 5.80 eV. That study's energy at a charge of 0 isn't plain r²SCAN's, whose self-interaction tends to spread a carrier. The trapped electron's energy is taken from its orbital, as calculated in the same structure without that carrier. Not all of that study's levels are settled.", "At a charge of +1, it has 6 O at 2.24 Å, where Mg had 6 O at 2.04 Å. At a charge of 0, with one unpaired electron and 80% of the atoms' spin on three La, it has 6 O at 2.24 to 2.33 Å, where Mg had 6 O at 2.04 Å, and lies 0.3 Å off the site, and one O atom has moved 0.7 Å off its site. At a charge of −1, it has 6 O at 2.25 to 2.38 Å, where Mg had 6 O at 2.04 Å, and lies 0.4 Å off the site, and 2 O atoms have moved 0.6 to 0.7 Å off their sites. At a charge of −2, with one unpaired electron and 71% of the atoms' spin on three La, it has 6 O at 2.26 to 2.41 Å, where Mg had 6 O at 2.04 Å, and lies 0.4 Å off the site. At a charge of −3, it has 6 O at 2.31 to 2.44 Å and 1 La at 2.79 Å, where Mg had 6 O at 2.04 Å, and lies 0.5 Å off the site.", "With self-interaction taken out, the study in r²SCAN traps an electron 1.06 eV from the conduction-band bottom, at a charge of 0. Methods can differ by half an eV or more on such a carrier, even on one structure.", "Where La has a partly filled d or f shell, its levels are less sure, since its structures and spins are r²SCAN's, and a hybrid too can misplace such a shell. Much of the conduction-band bottom lies on La, whose 4f levels r²SCAN misplaces, so the defect's levels are less sure than usual. That near the conduction-band bottom, and at so high a charge, (−1/−2) and (−2/−3) may not lie in the gap at all, given the error of the correction for the cell's size.", "HSE06 often makes so wide a gap too narrow, by a few tenths of an eV or, in the widest, by over 2 eV, so levels may lie further from one edge or both than is given, and one just inside the true gap may be missed.", "The remaining notes are on the crystal's structure and ground state.", "The crystal's relaxation began in space group R3 with 10 atoms in the primitive cell, and ended within 0.03 Å of the higher symmetry of space group R-3."]}, "run_times": {"this_property": ["Our DFT code, r²SCAN single point, 2 runs (10 atoms): 4 s (80 k-points) and 6 s (7×7×7 k-mesh) on 4 vCPUs (AMD EPYC).", "Our DFT code, HSE06 single point with band energies (10 atoms, 50 k-points, bands at 3 k-points): 28 s on 16 vCPUs (AMD EPYC).", "Our DFT code, r²SCAN single point with band energies (10 atoms, 162 k-points, bands at 4 k-points): 7 s on 4 vCPUs (AMD EPYC).", "Our DFT code, r²SCAN DFPT Γ-point phonons, permittivity and Born charges with their ground state (10 atoms, 80 k-points, further k-points of its own for the field's response): 17 s on 16 vCPUs (AMD EPYC).", "pydefect, finite-size charge corrections, 31 runs: 2 to 4 s each on 4 vCPUs (AMD EPYC), summing to 77 s.", "Its runs, timed or not, include those on the perfect crystal, and the semilocal search for the defect's structures."]}}